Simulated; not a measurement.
{"formula": "SrNi2Rh3", "space_group": "P6/mmm", "property": "plasma frequency and Fermi velocity", "method": {"name": "r²SCAN", "program": "The DFT code and BoltzTraP2 26.3.1", "known_error": "In our tests on 28 metals, its plasma frequencies missed the measured ones by 13% in the median and were mostly too high, most of all in the magnets Fe and FeSn, at 1.7 and 2.6 times the measured."}, "notes": ["BoltzTraP2 interpolated the bands from 432 irreducible k-points. The sums over the Fermi surface are at 300 K, without spin–orbit coupling. The plasma frequency is Drude's, unscreened. All electrons are taken to have one mean free path λ, which isn't calculated. Correlations that make electrons heavier are left out.", "These are the figures of the magnetic order that is given, and can change much with that order."], "caution": "The crystal's structure or ground state is in some doubt; see the notes after the results.", "structure": {"cell": {"a": 5.289, "c": 3.977}, "sites": [["Sr", "1a", 0, 0, 0], ["Ni", "2c", "1/3", "2/3", 0], ["Rh", "3g", 0.5, 0, 0.5]], "relaxed_in": "r²SCAN", "starting_structure": "a calculated one from the Alexandria database"}, "values": {"plasma_frequency_eV": 4.56, "rms_fermi_velocity_1e5_m_per_s": 3.56, "resistivity_times_mean_free_path_1e-16_ohm_m2": 9.23, "lowest_plasma_frequency_eV": 3.94, "highest_plasma_frequency_eV": 4.84, "resistivity_times_mean_free_path_along_best_axis_1e-16_ohm_m2": 8.88, "resistivity_times_mean_free_path_along_worst_axis_1e-16_ohm_m2": 10.0}, "ground_state": {"method": "r²SCAN", "program": "dft", "energy_above_hull_meV_per_atom": 58, "magnetic_order": "antiferromagnetic", "kind_of_order_is_decided_in_this_method": false}, "notes_on_the_results": {"notes": ["The plasma frequency is 4.84 eV in the ab plane and 3.94 along c, with a root mean square of 4.56. On their own k-mesh, these sums have 1.01 states per eV and atom at the Fermi level.", "The resistivity times λ is 8.88 × 10⁻¹⁶ Ω m² in the ab plane and 10.0 along c, with a harmonic mean of 9.23.", "The remaining notes are on the crystal's structure and ground state.", "The magnetic order is undecided, since the lowest states are too close to rank with confidence. DFT often gives a metal weak moments that the real one lacks, so this one's may not be real."]}, "run_times": {"this_property": ["r²SCAN single point with band energies (6 atoms, 1,300 k-points, bands at 84 k-points, spin-polarised): 83 s on 4 vCPUs (AMD EPYC).", "r²SCAN single point with band energies, 4 runs (6 atoms, 1,300 k-points, spin-polarised): from 23 s (bands at 432 k-points) to 33 s (bands at 320 k-points) on 16 vCPUs (AMD EPYC), summing to 1.8 min.", "BoltzTraP2, band interpolation and Boltzmann transport, 3 runs (6 atoms, 16 bands): from 8 s (84 irreducible k-points) to 11 s (432 irreducible k-points) on 4 vCPUs (AMD EPYC), summing to 28 s.", "Together these used 35 vCPU-minutes."]}}